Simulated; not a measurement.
{"formula": "U3Fe2Ge7", "space_group": "Cmmm", "property": "electric field gradients and quadrupole couplings", "method": {"name": "r²SCAN", "program": "our DFT code", "known_error": "In our tests on 74 crystals, none a known magnet or with a U, 83 quadrupole couplings lay typically 10% from the measured ones, but small ones can be far off, and in four salts with nearly degenerate d orbitals Fe's Mössbauer splittings were mostly 1.6 to 3 times too large."}, "notes": ["The gradients are for atoms at rest. Vzz is the tensor's principal value of largest size. A coupling is the size of eQVzz/h, for the isotope's tabulated quadrupole moment Q (Stone, IAEA, INDC(NDS)-0833, 2021). A site's number counts its element's sites in the structure's order.", "Spin–orbit coupling is left out, which can move the gradients at and beside U. In our tests it moved some heavy elements' by next to nothing, and Bi's in Bi₂Se₃ by over half.", "The gradients are those of the magnetic state, whose order, uneven filling of the orbitals or slight distortion can give a site a gradient or an asymmetry that the structure's symmetry forbids. Where it makes a site's atoms differ, the largest is given. An NQR line leaves out the hyperfine field of that order, which would split it.", "The remaining notes are on the crystal's structure and ground state.", "r²SCAN puts the magnetic metals Cr, Fe and Co too low in energy beside many of their compounds, so one that has been made can seem unstable, most of all where that element is among its competing phases.", "A partly filled 5f shell has several states in r²SCAN, and a calculation can end in one that is up to 0.1 eV per atom above the lowest, with another gap and another ranking of the magnetic orders. In our tests, r²SCAN's volumes for metals with moments on uranium ran from 4% too small to 7% too large.", "DFT can miss strong correlation in the 5f bands of uranium, so the real states at the Fermi level may be quite different.", "r²SCAN can give a metal moments that are too large, or that the real one lacks, and can choose the wrong order."], "caution": "Some of these results are doubtful; see the notes after them.", "structure": {"cell": {"a": 4.166, "b": 25.148, "c": 4.246}, "sites": [["U", "2a", 0, 0, 0], ["U", "4j", 0, 0.3162, 0.5], ["Fe", "4i", 0, 0.1256, 0], ["Ge", "2c", 0.5, 0, 0.5], ["Ge", "4i", 0, 0.2193, 0], ["Ge", "4i", 0, 0.414, 0], ["Ge", "4j", 0, 0.0868, 0.5]], "relaxed_in": "r²SCAN", "starting_structure": "a measured one from the Crystallography Open Database"}, "values": {"sites": {"U1": {"Vzz_1e21_V_per_m2": null}, "U2": {"Vzz_1e21_V_per_m2": null}, "Fe": {"Vzz_1e21_V_per_m2": 1.04, "asymmetry": 0.86}, "Ge1": {"Vzz_1e21_V_per_m2": 15.4, "asymmetry": 0.22, "Vzz_axis": "along b", "isotope": "73Ge", "quadrupole_coupling_size_MHz": 72.9, "highest_NQR_line_MHz": 12.1}, "Ge2": {"Vzz_1e21_V_per_m2": 9.25, "asymmetry": 0.46, "Vzz_axis": "along a", "isotope": "73Ge", "quadrupole_coupling_size_MHz": 43.8, "highest_NQR_line_MHz": 7.18}, "Ge3": {"Vzz_1e21_V_per_m2": 19.2, "asymmetry": 0.31, "Vzz_axis": "along c", "isotope": "73Ge", "quadrupole_coupling_size_MHz": 91.1, "highest_NQR_line_MHz": 15.1}, "Ge4": {"Vzz_1e21_V_per_m2": 16.3, "asymmetry": 0.25, "Vzz_axis": "along a", "isotope": "73Ge", "quadrupole_coupling_size_MHz": 77.3, "highest_NQR_line_MHz": 12.8}}}, "ground_state": {"method": "r²SCAN", "program": "our DFT code", "energy_above_hull_meV_per_atom": 9, "magnetic_order": "ferrimagnetic"}, "repeats": [{"of": "a calculation of field gradients", "report": ["Where the record gives no value, any figure that this repeat has for it isn't a value either.", "Electric field gradients at Ge, by VASP in r²SCAN, for the crystal at rest. Vzz is the tensor's principal value of largest size, in 10²¹ V/m², and η its asymmetry. C_Q is the size of eQVzz/h, for ⁷³Ge, which has spin 9/2 and Q = −196 mb. Every atom is held where it was in our DFT code's calculation of the field gradients.", "Ge1: Vzz = +14.6 along b and η = 0.04, so ⁷³Ge has C_Q = 69.3 MHz and its highest NQR line at 11.5 MHz.", "Ge2: Vzz = +8.64 along a and η = 0.46, so ⁷³Ge has C_Q = 40.9 MHz and its highest NQR line at 6.71 MHz.", "Ge3: Vzz = +18.1 along c and η = 0.31, so ⁷³Ge has C_Q = 85.9 MHz and its highest NQR line at 14.2 MHz.", "Ge4: Vzz = +15.1 along a and η = 0.27, so ⁷³Ge has C_Q = 71.5 MHz and its highest NQR line at 11.8 MHz.", "Of these sites Ge3 counts, since its gradient is the largest.", "Vzz at other sites: U1 −16.1, U2 −4.34, Fe +0.80 (with η = 0.88, so of unsure sign). Vzz at U is unsure, since the f shell may be partly filled, and this calculation can't be relied on for which of its orbitals are filled.", "Spin–orbit coupling is left out, which can move the gradients at and beside U.", "In our tests in r²SCAN, gradients of over 10²¹ V/m² differed between the two codes by 2.5% in the median, and by 14% or more at one site in ten.", "The number of sites follows from the structure, which the repeat holds, so it isn't checked."]}], "notes_on_the_results": {"notes": ["In 10²¹ V/m², Vzz comes out as −13.7 (asymmetry 0.11) at U1 and −0.54 (asymmetry 0.41) at U2. That isn't given as a value, since the f shell may be partly filled, and this calculation can't be relied on for which of its orbitals are filled.", "By Löwdin's projections, Ge1's p orbital along the axis of Vzz holds 0.70 electrons, and the two across it 0.89 each on average; Ge3's p orbital along the axis of Vzz holds 0.74 electrons, and the two across it 0.99 each on average; Ge4's p orbital along the axis of Vzz holds 0.77 electrons, and the two across it 0.98 each on average. These counts move charge from anions to cations, so they compare only between sites with like neighbours, and to about 0.03 electron. In our tests such counts followed large changes of a gradient, but not always those of about 10%.", "At Fe, a coarser mesh of k-points may change the gradient by up to a quarter, or by 0.04 × 10²¹ V/m² where it is small.", "Where the asymmetry is near 1, Vzz's sign and axis say little.", "The remaining notes are on the crystal's structure and ground state.", "The ground state's moments on uranium are the spins alone, without the orbital moments that spin–orbit coupling brings. The real moments on uranium, and their order, may be quite different, and in many such metals they vanish."]}, "run_times": {"this_property": ["Our DFT code, r²SCAN single point with electric field gradients, 2 runs (12 atoms, spin-polarised): 2.4 min (480 k-points) and 3.2 min (810 k-points) on 16 vCPUs (AMD EPYC).", "Our DFT code, r²SCAN single point (12 atoms, 480 k-points, spin-polarised): 2.0 min on 16 vCPUs (AMD EPYC).", "Together these used 2.0 vCPU-hours."]}}